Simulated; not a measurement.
{"formula": "Co4NiRhIr2", "space_group": "P4/mmm", "property": "magnetic moments under pressure", "method": {"name": "r²SCAN, from cells of slightly less and more volume with the shape and atoms relaxed, at 0 K", "program": "dft", "known_error": "In our tests of r²SCAN on three strongly magnetic metals, the net moment's fall with pressure was within 12% of the measured one in two of them, but three times too small in YFe₂, and in 29 crystals whose d ln m/d ln V was 1 or more, another meta-GGA found no magnetic order in half, and typically differed by a factor of two in the rest."}, "notes": ["The values leave out spin–orbit coupling.", "The remaining notes are on the crystal's structure and ground state.", "r²SCAN puts the magnetic metals Cr, Fe and Co too low in energy beside many of their compounds, so one that has been made can seem unstable, most of all where that element is among its competing phases.", "The magnetic orders were compared without spin–orbit coupling, which is strong on Rh and Ir, and can change which is lowest.", "r²SCAN can give a metal moments that are too large, or that the real one lacks, and can choose the wrong order."], "structure": {"cell": {"a": 3.727, "c": 7.146}, "sites": [["Co", "4i", 0, 0.5, 0.2447], ["Ni", "1a", 0, 0, 0], ["Rh", "1d", 0.5, 0.5, 0.5], ["Ir", "1b", 0, 0, 0.5], ["Ir", "1c", 0.5, 0.5, 0]], "relaxed_in": "r²SCAN", "starting_structure": "a calculated one from the Alexandria database"}, "values": {"log_moment_slope_with_log_volume": 0.46, "hydrostatic_bulk_modulus_GPa": 236}, "ground_state": {"method": "r²SCAN", "program": "dft", "energy_above_hull_meV_per_atom": 59, "magnetic_order": "ferromagnetic"}, "notes_on_the_results": {"notes": ["With 2% less and more volume (steps of 0.02 in ln V), and the shape and atoms relaxed, in the same magnetic order, the pressure changes by +4.90 and −4.52 GPa, which is a bulk modulus of 236 GPa. Each 1% of volume changes a by 0.36% and c by 0.29%.", "The integral of the spin density's size, which is 1.62 μB per atom, changes by −1.04% when squeezed and by +0.81% when stretched, so d ln m/d ln V is 0.46. The net moment changes by −0.119 and +0.086 μB per formula unit."]}, "run_times": {"this_property": ["r²SCAN relaxation in a fixed cell, 5 runs (8 atoms, 968 k-points, spin-polarised): from 10 s (2 steps) to 14 s (1 step) on 16 vCPUs, summing to 59 s."]}}